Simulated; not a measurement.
{"formula": "Ag2Ga2TeS3", "space_group": "C2", "property": "point defect", "of": {"defect": "Si on Ga's site"}, "method": {"name": "DD-RSH-CAM supercell at one k-point, with the atoms held where r²SCAN left them after a search in PBEsol, and corrected for its size", "program": "VASP 6.6.1, with our DFT code for the band gap and the permittivities, and pydefect 0.10.1 for the correction", "known_error": "Seventeen donors' levels were 0.19 eV from measured ones on average, but the six deeper than 0.1 eV were 0.4 off and the worst 1.7."}, "notes": ["Charges from +1 to −1 were calculated, in a supercell of 48 atoms whose images lie 10.7 Å apart. There, at one mean-value k-point, away from Γ, VASP relaxed twelve defect structures with PBEsol, and then, with r²SCAN, the best at each charge that the defect held. A relaxation stops, often at its first step in the second functional, once it is predicted to gain under 4 meV more in the first or 8 meV in the second, and that gain is counted. One that runs out of steps may have up to 50 meV left. The size correction (after Kumagai and Oba) uses a static permittivity of 9.7 to 10.4 by axis.", "VASP then ran DD-RSH-CAM on four of the defect's structures and on the perfect cell, with the atoms held. Those are the states that were stable in r²SCAN or might become so, and the hybrid hasn't tested any other charge. The valence-band top is the perfect cell's highest level, moved by r²SCAN's step from its k-point to the true top, and the gap of 2.3 eV is DD-RSH-CAM's by our DFT code. These values leave out spin–orbit coupling, which narrows the ground state's gap by 0.02 eV. DD-RSH-CAM's share of exact exchange falls from 100% at short range to 14% at long range, which is the inverse of the crystal's electronic permittivity, and is half way between at 0.4 Å.", "Only the nearest neighbours are listed, so longer bonds may be left out.", "A shallow level's depth isn't the hybrid's own, since the model takes its mass and permittivity from the study in r²SCAN.", "The remaining notes are on the crystal's structure and ground state.", "r²SCAN puts Cu's and Ag's filled d levels too high, so such a compound's gap is typically 0.6 to 1.1 eV too narrow, and can close."], "values": {"host_band_gap_eV": 2.33, "stable_charges": [1, 0], "transition_levels": [{"charges": "+1/0", "above_valence_band_eV": 2.31, "below_conduction_band_eV": 0.02, "kind": "shallow donor"}]}, "structure": {"cell": {"a": 12.124, "b": 5.797, "c": 6.044, "beta": 117.53}, "sites": [["Ag", "4c", 0.143, 0, 0.8735], ["Ga", "4c", 0.1292, 0.4557, 0.3928], ["Te", "2a", 0, 0.703, 0], ["S", "2b", 0, 0.2462, 0.5], ["S", "4c", 0.2492, 0.7123, 0.7033]], "relaxed_in": "r²SCAN", "starting_structure": "a calculated one, made by putting other elements into a structure from the Materials Project or the Crystallography Open Database and relaxing it with the learned potential PET-OMat"}, "ground_state": {"method": "r²SCAN", "program": "our DFT code", "energy_above_hull_meV_per_atom": 25, "magnetic_order": "none"}, "notes_on_the_results": {"notes": ["As the Fermi level rises through the gap, the defect's charge goes from +1 to 0. (+1/0) is shallow: no deeper state of its electron was found, and a hydrogen-like model with a calculated band mass of 0.17 free-electron masses binds it by roughly 0.022 eV. No negative state was found to be stable in the gap (though −1 misses by only 0.01 eV).", "Counting from the valence-band top, the study from r²SCAN's energies, in HSE06's gap of 1.9 eV, has (+1/0) shallow, about 0.022 eV from the conduction-band bottom by a hydrogen-like model; (0/−1) at 1.90 eV. That puts (0/−1) 0.01 eV below HSE06's conduction-band bottom.", "At a charge of +1, it has 3 S at 2.16 Å and 1 Te at 2.52 Å, where Ga had 3 S at 2.30 Å and 1 Te at 2.59 Å."]}, "run_times": {"this_property": ["Our DFT code, r²SCAN DFPT permittivity and Born charges with their ground state (8 atoms, 120 k-points, 8×8×8 k-mesh for the density and further k-points of its own for the field's response): 1.8 min on 16 vCPUs (AMD EPYC).", "Our DFT code, RPA@r²SCAN dielectric matrix at one q-point with its ground state (8 atoms, 4 k-points, 786 empty bands, 150 eV screening cutoff): 9 s on 16 vCPUs (AMD EPYC).", "Our DFT code, DD-RSH-CAM single point (8 atoms, 75 k-points): 92 s on 16 vCPUs (AMD EPYC).", "Our DFT code, DD-RSH-CAM's screened stand-in single point with band energies (8 atoms, 75 k-points, bands at 3 k-points): 2.9 min on 16 vCPUs (Intel Xeon).", "Our DFT code, r²SCAN single point (8 atoms, 60 k-points): 7 s on 4 vCPUs (Intel Xeon).", "Our DFT code, HSE06 single point with band energies (8 atoms, 75 k-points, bands at 3 k-points): 1.9 min on 16 vCPUs (Intel Xeon).", "Our DFT code, r²SCAN single point with band energies (8 atoms, 5×5×5 k-mesh, bands at 4 k-points): 16 s on 4 vCPUs (Intel Xeon).", "Our DFT code, r²SCAN DFPT Γ-point phonons, permittivity and Born charges with their ground state (8 atoms, 120 k-points, 8×8×8 k-mesh for the density and further k-points of its own for the field's response): 99 s on 16 vCPUs (AMD EPYC).", "pydefect, finite-size charge corrections, 19 runs: 2 to 4 s each on 4 vCPUs, summing to 55 s.", "Its runs, timed or not, include those on the perfect crystal, and the semilocal search for the defect's structures."]}}